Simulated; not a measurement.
{"formula": "Y4BiSe2", "space_group": "Cmcm", "property": "relaxed structure and formation energy", "method": {"name": "r²SCAN+rVV10", "program": "our DFT code"}, "notes": ["A learned potential took the relaxation's first steps, and DFT finished it. No distortion of lower symmetry was looked for, except any that an order of spins or orbitals brings, so the crystal may be unstable against one.", "The values with spin–orbit coupling rest on a further run, with no atom moved. All the others leave it out. In our tests on six compounds, our DFT code and VASP differed by 0.01 eV per atom on average in the coupling's effect on the formation energy.", "The hull is built from a list of measured and predicted phases of these elements, in the same method. Most of those were relaxed by a learned potential and then loosely by DFT, which in a few left the potential's cell as it was.", "In our tests the cohesive energies of 22 transition metals missed by 0.4 eV per atom on average, and a compound carries its elements' errors in proportion.", "Without spin–orbit coupling, which lowers free atoms of Tl, Pb, Bi and Po, the cohesive energy is too high.", "The states at the Fermi level are averaged over about 0.1 eV.", "A label such as Y1 counts that element's sites, in the structure's order.", "The formation energy is relative to hcp Y (ferromagnetic in r²SCAN+rVV10, unlike the real metal; the moments lower that metal by about 40 meV per Y atom), rhombohedral Bi and trigonal Se.", "Our list of phases has no other structure of this formula, so none was compared."], "structure": {"cell": {"a": 4.153, "b": 13.24, "c": 13.691}, "sites": [["Y", "4a", 0, 0, 0], ["Y", "4c", 0, 0.433, 0.25], ["Y", "8f", 0, 0.2672, 0.6195], ["Bi", "4c", 0, 0.1073, 0.25], ["Se", "8f", 0, 0.366, 0.0592]], "relaxed_in": "r²SCAN+rVV10", "before_relaxation": {"source": "a calculated one from the Alexandria database", "space_group": "Cmcm", "cell": {"a": 4.161, "b": 13.337, "c": 13.838}, "sites": [["Y", "4a", 0, 0, 0], ["Y", "4c", 0, 0.4301, 0.25], ["Y", "8f", 0, 0.2685, 0.6207], ["Bi", "4c", 0, 0.1048, 0.25], ["Se", "8f", 0, 0.3648, 0.059]]}}, "values": {"formation_energy_eV_per_atom": -1.485, "energy_above_hull_meV_per_atom": 21, "cohesive_energy_eV_per_atom": 5.1, "band_gap_eV": 0.0, "states_at_fermi_level_per_eV_per_atom": 0.45, "unenhanced_sommerfeld_coefficient_mJ_per_K2_per_mol_of_atoms": 1.05, "density_g_per_cm3": 6.37, "volume_Å3_per_atom": 26.89, "magnetic_order": "none", "formation_energy_with_spin_orbit_eV_per_atom": -1.474, "band_gap_with_spin_orbit_eV": 0.0, "states_at_fermi_level_with_spin_orbit_per_eV_per_atom": 0.45, "dimensions_of_bonding": 3, "is_polar": false, "nearest_neighbours_Å": {"Y–Se": 2.76, "Y–Bi": 3.1}, "neighbours": {"Y1": "4 Se at 2.85 Å and 2 Bi at 3.71 Å [YSe₄ square, angles 86 to 94°]", "Y2": "2 Se at 2.76 Å (142° apart) and 2 Bi at 3.10 Å [YSe₂Bi₂, with angles of 84, 104 and 142°]", "Y3": "3 Se (1 at 2.78 and 2 at 2.85 Å), 2 Bi at 3.20 Å and 1 Y at 3.57 Å", "Bi": "8 Y (2 at 3.10, 4 at 3.20 and 2 at 3.71 Å) [1 more Y at 4.31 Å]", "Se": "6 Y (1 at 2.76, 1 at 2.78 and 4 at 2.85 Å) [SeY₆ octahedron, angles 86 to 94°]"}, "lowest_mixture_of_other_formulas": [{"formula": "YSe", "space_group": "Fm-3m", "share_of_atoms": 0.571, "formation_energy_eV_per_atom": -2.041, "structure_is_from": "the Materials Project"}, {"formula": "Y5Bi3", "space_group": "Pnma", "share_of_atoms": 0.381, "formation_energy_eV_per_atom": -0.889, "structure_is_from": "the Materials Project"}, {"formula": "Y", "share_of_atoms": 0.048}], "energy_above_that_mixture_meV_per_atom": 21}, "notes_on_the_results": {"notes": ["Through its 4 Se, Y1 shares edges with 4 Y, and corners with 12 Y (Y–Se–Y 92 to 180°). Through its 2 Se, Y2 shares corners with 10 Y (Y–Se–Y 86 to 171°). Through its 3 Se, Y3 shares edges with 3 Y, and corners with 9 Y (Y–Se–Y 86 to 180°). That count leaves out Bi.", "The relaxed crystal is itself among the listed phases, one from Alexandria.", "No lower state came from starting with parallel spins."], "on_the_method": {"known_error": "On compounds with a large volume per atom in our tests, it missed measured formation enthalpies by 0.06 eV per atom and volumes by 1.7% on average. Its competing phases and elements may have used any of our builds. Put on one zero, their energies agreed within 0.13 meV per atom in nine of ten, but about one magnetic run in fifty ended in another state."}}, "run_times": {"relaxation_and_ground_state": ["The learned potential PET-MAD, first guess at the structure, which DFT may not use (14 atoms): 17 s on 4 vCPUs (AMD EPYC).", "Our DFT code, r²SCAN+rVV10 single point, 2 runs (14 atoms): 19 s (96 k-points, light settings) and 20 s (24 k-points, spin-polarised) on 4 vCPUs (AMD EPYC).", "Our DFT code, r²SCAN+rVV10 single point, 3 runs (14 atoms): from 8 s (240 k-points) to 12 s (96 k-points, spin-polarised, light settings) on 16 vCPUs (AMD EPYC), summing to 32 s.", "Our DFT code, r²SCAN+rVV10 relaxation (14 atoms, 96 k-points, 6 steps): 17 s on 16 vCPUs (AMD EPYC).", "Our DFT code, r²SCAN+rVV10 single point with band energies (14 atoms, 180 k-points, bands at 130 k-points): 22 s on 16 vCPUs (AMD EPYC).", "Our DFT code, r²SCAN+rVV10 single point with density of states (14 atoms, 96 k-points, 768-point k-mesh for the density of states): 23 s on 16 vCPUs (AMD EPYC).", "Our DFT code, r²SCAN+rVV10+SOC single point with density of states (14 atoms, 96 k-points, 768-point k-mesh for the density of states): 71 s on 16 vCPUs (AMD EPYC).", "Together these used 48 vCPU-minutes."]}}